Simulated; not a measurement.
{"formula": "RbNpH2Br8", "space_group": "P-1", "property": "band gap", "method": {"name": "HSE06, without phonons or spin–orbit coupling", "program": "dft", "known_error": "We have no test on such magnets, and in our tests on four magnetic dioxides of actinides HSE06 missed the measured gap by 0.3 eV on average."}, "notes": ["Whether the gap is direct is judged in the zone of the magnetic cell, which is twice as large as the crystal's primitive cell and folds its bands.", "Spin–orbit coupling, which is left out, splits a partly filled f shell, and may change this gap markedly.", "The remaining notes are on the crystal's structure and ground state.", "A partly filled 5f shell has several states in r²SCAN, and a calculation can end in one that is up to 0.1 eV per atom above the lowest, with another gap and another ranking of the magnetic orders.", "The ground state's moments on neptunium are the spins alone, without the orbital moments that spin–orbit coupling brings. The real moments on neptunium, and their order, may be quite different, or they may vanish.", "r²SCAN puts the filled 5f levels of neptunium too high and the empty ones too low, so the real gap may be much wider than r²SCAN's, as it was by 1.5 to 2 eV in our tests of three dioxides.", "r²SCAN+rVV10 can choose the wrong magnetic order, or give one to a crystal that really has none."], "caution": "The crystal's structure or ground state is in some doubt; see the notes after the results.", "structure": {"cell": {"a": 6.711, "b": 6.581, "c": 9.505, "alpha": 80.18, "beta": 75.21, "gamma": 78.04}, "sites": [["Rb", "1a", 0, 0, 0], ["Np", "1b", 0, 0, 0.5], ["H", "2i", 0.2901, 0.5525, 0.7312], ["Br", "2i", 0.2567, 0.09, 0.6462], ["Br", "2i", 0.2447, 0.6303, 0.4643], ["Br", "2i", 0.2277, 0.1613, 0.2425], ["Br", "2i", 0.2991, 0.4938, 0.8827]], "relaxed_in": "r²SCAN+rVV10", "starting_structure": "a calculated one from the Alexandria database"}, "values": {"band_gap_eV": 1.81, "gap_type": "indirect", "least_direct_gap_eV": 1.92, "band_gap_with_spin_orbit_eV": null}, "ground_state": {"method": "r²SCAN+rVV10", "program": "dft", "energy_above_hull_meV_per_atom": 43, "band_gap_eV": 0.91, "band_gap_with_spin_orbit_eV": 0.89, "magnetic_order": "antiferromagnetic"}, "notes_on_the_results": {"notes": ["HSE06 with spin–orbit coupling isn't set up here for magnets. The change that the coupling makes in r²SCAN+rVV10 would leave a gap of 1.78 eV, but what it does to this partly filled shell there needn't hold in HSE06.", "The remaining notes are on the crystal's structure and ground state.", "The crystal's relaxation moved far from the starting structure."]}, "run_times": {"this_property": ["HSE06 single point with band energies, 2 runs (24 atoms, 12 k-points, bands at 4 k-points, spin-polarised): 12 to 25 min each on 32 vCPUs.", "PBEsol+U single point, 2 runs (24 atoms, 6 k-points, spin-polarised): 26 s to 2.6 min each on 4 vCPUs.", "PBEsol+U search for the lowest filling of the orbitals (24 atoms, 6 k-points, spin-polarised, light settings): 2.2 min on 4 vCPUs (AMD EPYC).", "Together these used 20 vCPU-hours."]}}